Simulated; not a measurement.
{"formula": "Rb2CuScBr6", "space_group": "Fm-3m", "property": "orbital make-up of the electronic states", "method": {"name": "r²SCAN+rVV10, with Löwdin's projections of the states", "program": "our DFT code", "known_error": "In our tests on 61 crystals, our DFT code and VASP agreed within 0.05 eV on a centre and 1 point on a share nine times in ten, but another choice of orbitals often changes a share by 10 to 60% of itself, and typically moves a centre by 0.1 eV, or by 0.3 for an early metal's d and 0.7 for a metal's p."}, "notes": ["Our DFT code projects the states on free atoms' orbitals, made orthogonal by Löwdin's method, and our own script averages over energy, so counts and shares are approximate.", "A shell's centre is the mean energy of the middle 80% of its filled states, over all its element's atoms, and its marks are the means around their 10% and 90% points. Its count includes its share of the bonds, so a formally empty shell has one too.", "Energies are from the valence-band top, and states are counted down to −12 eV, or −17 for Rb 4p, Sc 3d and Br 4p. A shell may have gaps between its marks, so its centre is a mean and needn't be a level. Weight in a distant band can pull a mark far out, and the centre too.", "The shares of the highest filled and the lowest empty state are means over any states that are degenerate with them. Those within 0.3 eV can differ, since a flatter band nearby can outweigh that state.", "The rest of the states lies in shells that aren't named, such as most elements' outer s, or in no orbital, as between the atoms. Most metals' empty p shells aren't projected on, so their neighbours' counts and shares take in part of that weight.", "The d shell of Sc is wide enough to take in part of the neighbours' states, so its weight in the filled states can be too high.", "These states are calculated without spin–orbit coupling, which would split Br 4p and Rb 4p.", "The remaining notes are on the crystal's structure and ground state.", "r²SCAN binds monovalent Cu in halides too weakly against divalent Cu and the metal, by 0.3 to 0.5 eV for each Cu atom in our tests against measurement. So it makes the real CuCl, CuBr and CuI unstable, and halides with less Cu too stable.", "r²SCAN+rVV10 puts Cu's and Ag's filled d levels too high, so such a compound's gap is typically 1 to 2 eV too narrow, and can close."], "structure": {"cell": {"a": 10.541}, "sites": [["Rb", "8c", 0.25, 0.25, 0.25], ["Cu", "4a", 0, 0, 0], ["Sc", "4b", 0.5, 0.5, 0.5], ["Br", "24e", 0.2495, 0, 0]], "relaxed_in": "r²SCAN+rVV10", "starting_structure": "a calculated one from the Open Quantum Materials Database"}, "values": {"filled_shells": {"Rb 4p": {"electrons_per_atom": 6.0, "centre_eV": -10.83, "lower_mark_eV": -10.9, "upper_mark_eV": -10.8}, "Cu 3d": {"electrons_per_atom": 9.9, "centre_eV": -0.63, "lower_mark_eV": -2.4, "upper_mark_eV": -0.1}, "Sc 3d": {"electrons_per_atom": 1.6, "centre_eV": null, "lower_mark_eV": null, "upper_mark_eV": -1.1}, "Br 4p": {"electrons_per_atom": 5.6, "centre_eV": -3.05, "lower_mark_eV": -4.5, "upper_mark_eV": -1.8}}, "shares_within_0.3_eV_of_the_valence_band_top_percent": {"Cu 3d": 77, "Br 4p": 16, "Sc 3d": 4, "the rest": 3}, "shares_within_0.3_eV_of_the_conduction_band_bottom_percent": {"Sc 3d": 86, "Br 4p": 9, "the rest": 5}, "shares_of_the_highest_filled_state_percent": {"Cu 3d": 73, "Br 4p": 25, "the rest": 2}, "shares_of_the_lowest_empty_state_percent": {"Sc 3d": 86, "Br 4p": 9, "Cu 3d": 1, "the rest": 5}}, "ground_state": {"method": "r²SCAN+rVV10", "program": "our DFT code", "energy_above_hull_meV_per_atom": 36, "magnetic_order": "none"}, "notes_on_the_results": {"notes": ["Part of Sc 3d lies far down, among the s bands, which pull its lower mark down to −10.5 eV, and can pull its centre too, which comes out at −3.65 eV, so neither is given as a value.", "The highest energy at which Rb 4p holds most of the states is −10.76 eV, and the next band begins 4.80 eV above that."]}, "run_times": {"this_property": ["Our DFT code, r²SCAN+rVV10 single point with density of states (10 atoms, 4×4×4 k-mesh, 9×9×9 k-mesh for the density of states): 9 s on 16 vCPUs (AMD EPYC)."]}}